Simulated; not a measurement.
{"film": "amorphous In–Ga–Zn oxide (In:Ga:Zn = 5:1:3)", "defect": "one added H", "method": "Plane-wave PAW DFT in VASP 6.6.1, with the potentials In_d, Ga_d_GW, Zn, O and H, at 450 eV, in a periodic amorphous cell of about 72 metal atoms, made self-consistent at the one k-point (¼, ¼, ¼). Each run begins with a rough one in PBEsol, which in a charged cell gives a BRMIX warning, as it starts from neutral atoms. Every run is a single point at a structure that r²SCAN relaxed in our DFT code, in a cell that a learned potential had quenched. A defect's structure is a minimum from a search about one site. It needn't be the lowest there, nor its charge the stable one. The cell has one defect for about 100 O, and a uniform background cancels any charge. Its O are matched to the perfect film's by the least movement, which also names any vacant site, and a distance from the defect is from the nearest of that site and its H. r²SCAN and LAK are meta-GGAs, and HSE06 is a screened hybrid. A quadrupole coupling, as NMR sees it, is C_Q = eQV_zz/h, where V_zz is the largest principal value in size of the electric field gradient at the nucleus, with the atoms at rest and no spin. η is that tensor's asymmetry, from 0 to 1, and near 1 the sign of C_Q means little. Q is 2.85783 for ²H, −25.58 for ¹⁷O, 772 for ¹¹⁵In, 107 for ⁷¹Ga and 122 for ⁶⁷Zn, in mb (Pyykkö, Mol. Phys. 116, 1328, 2018), the last good to 8%. The cores are frozen, so their polarisation is left out. The atoms described are any H, any hydroxyl's O, the nearest metal to any H on metal and, where electrons are trapped, the nearby metal or pair of metals whose spheres gain most s electrons in r²SCAN. Beside an H, those must also match the metals that hold the electrons in our DFT code. If that leaves no O or no metal, the most changed one is added, which is that within 4 Å whose 1s level the defect moves most, up or down. In, Ga and Zn count as bonded to O within 2.65, 2.35 and 2.5 Å, and to H within 2.45, 2.2 and 2.25, and H to O within 1.3.", "film's_making": "The film is modelled by 6 cubic, periodic and stoichiometric cells of 168 atoms, with no surface and no hydrogen of their own. A learned potential cooled each from a melt, at 10 K/ps from 1,900 to 700 K, at no pressure. 2 more of this film's cells were dropped for beginning to crystallise. r²SCAN relaxed the cells to zero pressure, though a cube keeps a shear stress of about 1 GPa, and aged them: it put a vacancy (neutral, and +2) or a proton at each O, or a hydride beside each metal atom, relaxed, undid that and relaxed again, and kept any form that was over 0.04 eV lower with no O–O or metal–metal bond. A wider search can still find lower ones. A sputtered or ALD film isn't made so, and its structure may differ.", "known_errors": "Against PySCF's r²SCAN with all electrons in 11 small molecules, the gradients at In, Ga and Zn were on average 10 to 12% too small with the usual potentials, and 2 to 4% with semicore ones, which free the next s and p shells. With either they were about 4% too small at O, and 3% too large at H. In four cells of amorphous InGaZnO₄, semicore potentials raised In's by 10%, Ga's by 9% and Zn's by 4%. No value here is corrected for that. In five defects' cells with the usual potentials, a cutoff of 600 eV or four k-points moved an element's in r²SCAN by under 1% on average. No larger cell was tried, and no second code has repeated a film.", "lab_check": "Against seven measured couplings of Zn, Ga and O in crystalline oxides and hydroxides, r²SCAN's median miss was 20%, which misses our bar of 15%, LAK's 20% and HSE06's 18%. r²SCAN's were 20 to 26% too small at three Ga, 43% at the one Zn, and up to 17% too large at three O. With semicore potentials, which we tried afterwards, its median miss was 18%. We found none at In or H, or in a film.", "series": "Quadrupole couplings: added H atoms in amorphous In–Ga–Zn oxide (In:Ga:Zn = 5:1:3)", "cell": {"name": "cell 4, site 110", "atoms_with_no_defect": "In40 Ga8 Zn24 O96", "side_Å": 13.02, "film's_density_g/cm³": 6.31}, "charge": "−1", "hydrogen_is": "H on metal", "atoms_within_4_Å_of_the_defect_or_described_below,_by_their_numbers_in_this_cell,_xyz_in_Å": "H 168: 0.00 0.00 0.00; In 26: -0.85 -0.43 1.79; In 14: -0.73 -1.29 -1.39; Zn 49: 2.14 -0.05 -1.05; O 94: -1.44 -1.96 0.47; O 131: 1.26 -1.60 -1.88; O 114: -1.68 1.61 1.49; O 83: 2.49 -0.81 0.91; O 80: 1.48 1.65 -1.73; Zn 60: -2.36 1.50 -0.37; O 158: -2.12 0.21 -1.91; O 164: 0.61 0.69 2.86; In 17: 2.65 0.85 2.25; In 27: -0.02 2.79 2.39; O 153: 0.72 3.59 0.52; O 121: -0.02 -2.00 3.12; In 6: 1.88 -2.48 2.20; O 92: 1.01 -3.64 0.65; O 97: -1.99 3.12 -1.29; O 85: -2.60 -0.52 2.93; In 19: 2.46 3.09 -0.60", "about_this_form": ["This form came from a search for H on metal, which usually isn't the lowest at this charge: in r²SCAN a hydroxyl beside a metal–metal bond is often lower."], "nuclei": [{"nucleus": "²H of atom 168", "is": "an H on metal", "neighbours_(and_how_many_O_each_metal_has)": "In at 2.02 Å (5 O), In at 2.03 Å (4 O); nearest O at 2.48 and 2.77 Å", "C_Q_MHz": {"r²SCAN": -0.024, "LAK": -0.025, "HSE06": -0.025}, "η": {"r²SCAN": 0.94, "LAK": 0.96, "HSE06": 0.97}}, {"nucleus": "¹⁷O of atom 164", "is": "the most changed O within 4 Å", "neighbours_(and_how_many_O_each_metal_has)": "In at 2.13 Å (5 O), In at 2.14 Å (5 O), In at 2.21 Å (6 O), In at 2.24 Å (6 O)", "from_the_defect_Å": 3.0, "in_the_perfect_film": "In at 2.12 Å (6 O), In at 2.15 Å (6 O), In at 2.17 Å (5 O), In at 2.19 Å (6 O)", "moved_from_there_Å": 0.3, "in_the_perfect_film_in_r²SCAN": {"C_Q_MHz": 2.6, "η": 0.69}, "C_Q_MHz": {"r²SCAN": 1.98, "LAK": 1.89, "HSE06": 2.09}, "η": {"r²SCAN": 0.28, "LAK": 0.29, "HSE06": 0.23}}, {"nucleus": "¹¹⁵In of atom 26", "is": "the nearest metal to an H on metal", "neighbours": "O at 2.10, 2.10, 2.13, 2.22 and 2.23 Å; H at 2.02 Å; nearest metal Zn at 3.26 Å", "from_the_defect_Å": 2.02, "in_the_perfect_film": "O at 2.10, 2.12, 2.14, 2.16, 2.19 and 2.48 Å; nearest metal In at 3.26 Å", "moved_from_there_Å": 0.16, "in_the_perfect_film_in_r²SCAN": {"C_Q_MHz": 151, "η": 0.81}, "C_Q_MHz": {"r²SCAN": 115, "LAK": 116, "HSE06": 122}, "η": {"r²SCAN": 0.77, "LAK": 0.75, "HSE06": 0.74}}], "other_atoms_within_4_Å": {"columns": "the atom (and its neighbours), its distance from the defect in Å, C_Q in MHz in the perfect film in r²SCAN, the same here in r²SCAN, LAK and HSE06, and η here in r²SCAN", "rows": ["In 14 (4 O and 1 H, was 5 O) 2.03 -293 -161 -159 -171 0.70", "Zn 49 (4 O) 2.38 -7.3 16.2 16.7 16.6 0.58", "O 94 (In2Ga) 2.48 5.49 3.74 3.38 3.97 0.43", "O 131 (In3Zn) 2.77 2.96 2.49 2.37 2.61 0.72", "O 114 (In3Zn) 2.77 2.32 -2.48 -2.37 -2.56 0.82", "O 83 (In3Zn) 2.77 2.36 2.58 2.41 2.69 0.35", "O 80 (In2Zn) 2.81 5.64 5.81 5.37 6.07 0.67", "Zn 60 (4 O) 2.82 17.8 20.4 20.8 20.7 0.52", "O 158 (In2Zn2) 2.86 2.30 1.90 1.66 2.04 0.16", "In 17 (5 O) 3.58 232 230 227 241 0.41", "In 27 (6 O) 3.67 105 -62 -63 -64 0.83", "O 153 (In3Zn) 3.70 -2.19 -2.24 -2.09 -2.40 0.95", "O 121 (In4) 3.70 2.44 2.60 2.44 2.73 0.48", "In 6 (6 O) 3.81 -96 -133 -131 -140 0.56", "O 92 (In3) 3.84 5.95 6.06 5.56 6.36 0.27", "O 97 (In2Zn) 3.91 4.13 3.77 3.46 4.01 0.20", "O 85 (In2Zn) 3.96 4.42 4.46 4.06 4.78 0.50", "In 19 (5 O) 4.00 174 -174 -171 -186 0.90"]}, "run_times": ["r²SCAN ground state, with core levels and field gradients, in VASP, 2 runs (168 to 169 atoms): 622 to 646 s each on 16 vCPUs (AMD EPYC, Intel Xeon).", "LAK ground state, with core levels and field gradients, in VASP (169 atoms): 932 s on 16 vCPUs (AMD EPYC).", "HSE06 ground state, with core levels and field gradients, in VASP (169 atoms): 2,455 s on 16 vCPUs (AMD EPYC)."]}